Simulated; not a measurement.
{"formula": "Ca3MgZn", "space_group": "Pm-3m", "property": "relaxed structure and formation energy", "method": {"name": "r²SCAN", "program": "dft", "known_error": "On alloys and other crystals with few anions or none in our tests, it missed measured formation enthalpies by 0.05 eV per atom and volumes by 1.5% on average. Its competing phases and elements may have used any of our builds. Put on one zero, their energies agreed within 0.13 meV per atom in nine of ten, but about one magnetic run in fifty ended in another state."}, "notes": ["A learned potential took the relaxation's first steps, and DFT finished it. No distortion of lower symmetry was looked for, except any that an order of spins or orbitals brings, so the crystal may be unstable against one.", "The hull is built from a list of measured and predicted phases of these elements, in the same method. Most of those were relaxed by a learned potential and then loosely by DFT, which in a few left the potential's cell as it was.", "The states at the Fermi level are averaged over about 0.1 eV.", "A label such as Ca1 counts that element's sites, in the structure's order.", "The formation energy is relative to fcc Ca, hcp Mg and hcp Zn.", "Our list of phases has no other structure of this formula, so none was compared.", "r²SCAN can give a metal moments that are too large, or that the real one lacks, and can choose the wrong order."], "caution": "Some of these results are doubtful; see the notes after them.", "structure": {"cell": {"a": 7.72}, "sites": [["Ca", "1a", 0, 0, 0], ["Ca", "8g", 0.2687, 0.2687, 0.2687], ["Mg", "3d", 0.5, 0, 0], ["Zn", "3c", 0, 0.5, 0.5]], "relaxed_in": "r²SCAN", "before_relaxation": {"source": "a calculated one from the Alexandria database", "space_group": "Pm-3m", "cell": {"a": 7.725}, "sites": [["Ca", "1a", 0, 0, 0], ["Ca", "8g", 0.2683, 0.2683, 0.2683], ["Mg", "3d", 0.5, 0, 0], ["Zn", "3c", 0, 0.5, 0.5]]}}, "values": {"formation_energy_eV_per_atom": -0.065, "energy_above_hull_meV_per_atom": 78, "cohesive_energy_eV_per_atom": 1.95, "band_gap_eV": 0.0, "states_at_fermi_level_per_eV_per_atom": 0.86, "unenhanced_sommerfeld_coefficient_mJ_per_K2_per_mol_of_atoms": 2.02, "density_g_per_cm3": 2.27, "volume_Å3_per_atom": 30.68, "magnetic_order": "ferromagnetic", "kind_of_order_is_decided_in_this_method": false, "net_moment_μB_per_formula_unit": 0.65, "dimensions_of_bonding": 3, "is_polar": false, "nearest_neighbours_Å": {"Ca–Zn": 3.27, "Ca–Mg": 3.43, "Ca–Ca": 3.57}, "neighbours": {"Ca1": "8 Ca at 3.59 Å and 6 Mg at 3.86 Å", "Ca2": "3 Zn at 3.27 Å, 3 Mg at 3.43 Å and 4 Ca (3 at 3.57 and 1 at 3.59 Å)", "Mg": "10 Ca (8 at 3.43 and 2 at 3.86 Å) and 4 Zn at 3.86 Å", "Zn": "8 Ca at 3.27 Å [cube]"}, "lowest_mixture_of_other_formulas": [{"formula": "Ca2Zn", "space_group": "I4/mmm", "share_of_atoms": 0.4, "formation_energy_eV_per_atom": -0.171, "structure_is_by_analogy": true}, {"formula": "Ca4MgZn", "space_group": "F-43m", "share_of_atoms": 0.4, "formation_energy_eV_per_atom": -0.121, "structure_is_by_analogy": true}, {"formula": "CaMg2", "space_group": "P6_3/mmc", "share_of_atoms": 0.2, "formation_energy_eV_per_atom": -0.131, "structure_is_from": "the Materials Project"}], "energy_above_that_mixture_meV_per_atom": 78}, "notes_on_the_results": {"notes": ["A rougher run with slight opposed spins ended close enough in energy to parallel spins that those may not be the lowest, so the kind of order isn't decided."]}, "run_times": {"relaxation_and_ground_state": ["The learned potential PET-MAD, first guess at the structure, which DFT may not use (15 atoms): 11 s on 4 vCPUs (AMD EPYC).", "r²SCAN single point, 6 runs (15 atoms): from 9 s (5×5×5 k-mesh, light settings) to 34 s (108 k-points, spin-polarised, light settings) on 4 vCPUs (Intel Xeon), summing to 2.4 min.", "r²SCAN single point, 4 runs (spin-polarised): from 15 s (15 atoms, 5×5×5 k-mesh, light settings) to 69 s (30 atoms, 54 k-points, light settings) on 16 vCPUs, summing to 2.3 min.", "r²SCAN relaxation (15 atoms, 5×5×5 k-mesh, spin-polarised, 4 steps): 21 s on 16 vCPUs (Intel Xeon).", "r²SCAN single point with band energies (15 atoms, 256 k-points, bands at 36 k-points, spin-polarised): 29 s on 16 vCPUs (AMD EPYC).", "Together these used 60 vCPU-minutes."]}}